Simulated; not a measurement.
{"material": "amorphous Si₀.₇Zr₀.₃O₂ on 4H-SiC", "family": "amorphous insulators on GaN and silicon carbide", "design": {"channel": "4H-SiC", "host": "Si", "guest": "Zr", "share": 0.3, "nitrogen": 0}, "what": "one periodic stack of amorphous Si₀.₇Zr₀.₃O₂ and 4H-SiC(0001), with two interfaces", "formula": "Zr10C120H24O80Si144", "method": "Quenched from the melt with the learned potential PET-MAD, and partly relaxed in r²SCAN with the channel's inner planes held. The barriers use this stack's line-up, HSE06 edges for the channel, and dielectric-dependent PBE0 edges for the vibrating glass. The channel is two mirrored halves, whose backs are capped with hydrogen and face each other across a gap.", "check_against_measurements": {"summary": "Barriers for holes were compared with 18 photoemission values from three groups, mostly of simple oxides on GaN. A change of insulator within one group's values was 0.63 eV off, against 1.03 eV for predicting no change, but among the metal oxides alone it was hardly better than predicting no change. Barriers for electrons failed the same check (1.6 eV off, no better than no change), and oxynitrides, the interface's own dipole and the other properties are unchecked.", "properties": {"barrier for holes": {"bar": "missed, with an error in a change of 0.63 eV, where 0.5 was allowed and predicting no change gives 1.03", "least_change_taken_as_resolved": "0.65 eV"}}, "failed": {"barrier for electrons": "an error in a change of 1.63 eV, against a bar of 0.50 and 1.60 for predicting no change"}}, "known_limit": "Against 12 measured cases on GaN and SiC, ten of this method's conduction edges were within about 0.8 eV, as often high as low. MgO's was about 3 eV too low, and that of an oxide of Al and Ti 1.5 eV too high. So a change in the barrier for electrons between insulators was no better than predicting none.", "caveats": ["By our own rule, a cell is partly crystallised if its cations' strongest Bragg peak is over half a perfect crystal's. Glassy ones have 0.15 to 0.4 of it, and some lie between.", "The hybrid's gaps of these glasses can miss those of real films by about 2 eV either way. Silica's is 9.9 eV against a measured 8.9 (Afanas'ev and Stesmans, 2000), and MgO's barriers on GaN are 2.3 eV for holes and 0.1 for electrons, against a measured 1.2 and 2.8 (Supardan and colleagues, 2019)."], "against_photoemission": "This very pair wasn't compared. In the check's SiO₂ on 4H-SiC, the insulator's conduction edge over the channel's valence edge is 0.13 eV above one group's measured value, and the barrier for holes is 0.88 eV above one group's measured value. This design may miss by another amount.", "quench_ps": 13.8, "partly_crystallised": false, "strongest_bragg_peak_of_the_cations": 0.175, "barriers_ev": {"electrons": 1.57, "holes": 3.487}, "r2scan_gap_at_one_k_point_ev": 2.767, "largest_force_left_ev_angstrom": 0.049, "structure_from_learned_potential": {"lattice_angstrom": [[9.228, 5.328, 0.0], [-9.228, 5.328, 0.0], [0.0, 0.0, 46.237]], "sites_fractional": [["Si", 0.9981, 0.5036, 0.5938], ["Si", 0.1684, 0.8371, 0.592], ["Si", 0.0051, 0.0055, 0.5919], ["Si", 0.1706, 0.3357, 0.591], ["Si", 0.334, 0.6744, 0.5937], ["Si", 0.3359, 0.1695, 0.5909], ["Si", 0.5007, 0.504, 0.5928], ["Si", 0.669, 0.8363, 0.5932], ["Si", 0.5032, 0.0042, 0.5917], ["Si", 0.6685, 0.3377, 0.5923], ["Si", 0.8317, 0.6662, 0.5944], ["Si", 0.8406, 0.1751, 0.5951], ["C", 0.1667, 0.6691, 0.5793], ["C", 0.3359, 0.0031, 0.5781], ["C", 0.1693, 0.169, 0.577], ["C", 0.3347, 0.5068, 0.5797], ["C", 0.5027, 0.8361, 0.5792], ["C", 0.501, 0.3371, 0.5788], ["C", 0.668, 0.6702, 0.5795], ["C", 0.836, 0.0051, 0.5805], ["C", 0.6716, 0.1698, 0.5801], ["C", 0.8342, 0.5037, 0.5785], ["C", 0.9998, 0.8351, 0.5802], ["C", 0.0028, 0.3377, 0.5798], ["Si", 0.1664, 0.6666, 0.5385], ["Si", 0.3337, 0.0004, 0.5378], ["Si", 0.1669, 0.1668, 0.5373], ["Si", 0.3335, 0.5017, 0.5385], ["Si", 0.5003, 0.8333, 0.5384], ["Si", 0.5003, 0.3343, 0.5382], ["Si", 0.667, 0.6671, 0.5386], ["Si", 0.8336, 0.0013, 0.5388], ["Si", 0.6681, 0.1672, 0.5387], ["Si", 0.8336, 0.501, 0.5384], ["Si", 0.9997, 0.8331, 0.5387], ["Si", 0.9998, 0.3338, 0.5387], ["C", 0.1667, 0.5, 0.5247], ["C", 0.3333, 0.8333, 0.5247], ["C", 0.1667, 1.0, 0.5247], ["C", 0.3333, 0.3333, 0.5247], ["C", 0.5, 0.6667, 0.5247], ["C", 0.5, 0.1667, 0.5247], ["C", 0.6667, 0.5, 0.5247], ["C", 0.8333, 0.8333, 0.5247], ["C", 0.6667, 1.0, 0.5247], ["C", 0.8333, 0.3333, 0.5247], ["C", 0.0, 0.6667, 0.5247], ["C", 0.0, 0.1667, 0.5247], ["Si", 0.1667, 0.5, 0.4838], ["Si", 0.3333, 0.8333, 0.4838], ["Si", 0.1667, 1.0, 0.4838], ["Si", 0.3333, 0.3333, 0.4838], ["Si", 0.5, 0.6667, 0.4838], ["Si", 0.5, 0.1667, 0.4838], ["Si", 0.6667, 0.5, 0.4838], ["Si", 0.8333, 0.8333, 0.4838], ["Si", 0.6667, 1.0, 0.4838], ["Si", 0.8333, 0.3333, 0.4838], ["Si", 0.0, 0.6667, 0.4838], ["Si", 0.0, 0.1667, 0.4838], ["C", 0.1667, 0.6667, 0.4701], ["C", 0.3333, 0.0, 0.4701], ["C", 0.1667, 0.1667, 0.4701], ["C", 0.3333, 0.5, 0.4701], ["C", 0.5, 0.8333, 0.4701], ["C", 0.5, 0.3333, 0.4701], ["C", 0.6667, 0.6667, 0.4701], ["C", 0.8333, 0.0, 0.4701], ["C", 0.6667, 0.1667, 0.4701], ["C", 0.8333, 0.5, 0.4701], ["C", 0.0, 0.8333, 0.4701], ["C", 0.0, 0.3333, 0.4701], ["Si", 0.1667, 0.6667, 0.4293], ["Si", 0.3333, 0.0, 0.4293], ["Si", 0.1667, 0.1667, 0.4293], ["Si", 0.3333, 0.5, 0.4293], ["Si", 0.5, 0.8333, 0.4293], ["Si", 0.5, 0.3333, 0.4293], ["Si", 0.6667, 0.6667, 0.4293], ["Si", 0.8333, 0.0, 0.4293], ["Si", 0.6667, 0.1667, 0.4293], ["Si", 0.8333, 0.5, 0.4293], ["Si", 0.0, 0.8333, 0.4293], ["Si", 0.0, 0.3333, 0.4293], ["C", 1.0, 0.5, 0.4158], ["C", 0.1667, 0.8333, 0.4158], ["C", 0.0, 0.0, 0.4158], ["C", 0.1667, 0.3333, 0.4158], ["C", 0.3333, 0.6667, 0.4158], ["C", 0.3333, 0.1667, 0.4158], ["C", 0.5, 0.5, 0.4158], ["C", 0.6667, 0.8333, 0.4158], ["C", 0.5, 1.0, 0.4158], ["C", 0.6667, 0.3333, 0.4158], ["C", 0.8333, 0.6667, 0.4158], ["C", 0.8333, 0.1667, 0.4158], ["Si", 1.0, 0.5, 0.3749], ["Si", 0.1667, 0.8333, 0.3749], ["Si", 0.0, 0.0, 0.3749], ["Si", 0.1667, 0.3333, 0.3749], ["Si", 0.3333, 0.6667, 0.3749], ["Si", 0.3333, 0.1667, 0.3749], ["Si", 0.5, 0.5, 0.3749], ["Si", 0.6667, 0.8333, 0.3749], ["Si", 0.5, 1.0, 0.3749], ["Si", 0.6667, 0.3333, 0.3749], ["Si", 0.8333, 0.6667, 0.3749], ["Si", 0.8333, 0.1667, 0.3749], ["C", 0.1667, 0.6667, 0.3612], ["C", 0.3333, 0.0, 0.3612], ["C", 0.1667, 0.1667, 0.3612], ["C", 0.3333, 0.5, 0.3612], ["C", 0.5, 0.8333, 0.3612], ["C", 0.5, 0.3333, 0.3612], ["C", 0.6667, 0.6667, 0.3612], ["C", 0.8333, 0.0, 0.3612], ["C", 0.6667, 0.1667, 0.3612], ["C", 0.8333, 0.5, 0.3612], ["C", 0.0, 0.8333, 0.3612], ["C", 0.0, 0.3333, 0.3612], ["H", 0.1667, 0.6667, 0.3381], ["H", 0.3333, 0.0, 0.3381], ["H", 0.1667, 0.1667, 0.3381], ["H", 0.3333, 0.5, 0.3381], ["H", 0.5, 0.8333, 0.3381], ["H", 0.5, 0.3333, 0.3381], ["H", 0.6667, 0.6667, 0.3381], ["H", 0.8333, 0.0, 0.3381], ["H", 0.6667, 0.1667, 0.3381], ["H", 0.8333, 0.5, 0.3381], ["H", 0.0, 0.8333, 0.3381], ["H", 0.0, 0.3333, 0.3381], ["Si", 0.9951, 0.5029, 0.999], ["Si", 0.1693, 0.8414, 0.9989], ["Si", 0.9902, 0.9938, 0.9978], ["Si", 0.1634, 0.3314, 0.0006], ["Si", 0.3307, 0.6674, 0.001], ["Si", 0.3307, 0.1687, 0.0024], ["Si", 0.4962, 0.5042, 0.0001], ["Si", 0.6638, 0.8352, 0.0028], ["Si", 0.4964, 0.0024, 0.0003], ["Si", 0.6635, 0.3354, 0.999], ["Si", 0.8309, 0.6681, 0.001], ["Si", 0.8295, 0.1666, 0.9982], ["C", 0.1641, 0.67, 0.0122], ["C", 0.3322, 0.0021, 0.0151], ["C", 0.1593, 0.1626, 0.0132], ["C", 0.3295, 0.4998, 0.0143], ["C", 0.4963, 0.8356, 0.0141], ["C", 0.4986, 0.338, 0.0133], ["C", 0.6643, 0.6671, 0.0144], ["C", 0.8317, 0.0032, 0.0137], ["C", 0.6649, 0.1687, 0.0125], ["C", 0.8296, 0.5007, 0.0138], ["C", 0.9994, 0.8339, 0.0128], ["C", 0.9965, 0.3349, 0.0122], ["Si", 0.1659, 0.6674, 0.0539], ["Si", 0.333, 0.9998, 0.0551], ["Si", 0.1645, 0.1652, 0.0543], ["Si", 0.3327, 0.4997, 0.0548], ["Si", 0.4992, 0.834, 0.0548], ["Si", 0.5004, 0.3347, 0.0544], ["Si", 0.6663, 0.6662, 0.0549], ["Si", 0.8338, 0.0014, 0.0544], ["Si", 0.6666, 0.1671, 0.054], ["Si", 0.8327, 0.5, 0.0544], ["Si", 0.0004, 0.8338, 0.0541], ["Si", 0.999, 0.3334, 0.0538], ["C", 0.1667, 0.5, 0.068], ["C", 0.3333, 0.8333, 0.068], ["C", 0.1667, 1.0, 0.068], ["C", 0.3333, 0.3333, 0.068], ["C", 0.5, 0.6667, 0.068], ["C", 0.5, 0.1667, 0.068], ["C", 0.6667, 0.5, 0.068], ["C", 0.8333, 0.8333, 0.068], ["C", 0.6667, 1.0, 0.068], ["C", 0.8333, 0.3333, 0.068], ["C", 0.0, 0.6667, 0.068], ["C", 0.0, 0.1667, 0.068], ["Si", 0.1667, 0.5, 0.1089], ["Si", 0.3333, 0.8333, 0.1089], ["Si", 0.1667, 1.0, 0.1089], ["Si", 0.3333, 0.3333, 0.1089], ["Si", 0.5, 0.6667, 0.1089], ["Si", 0.5, 0.1667, 0.1089], ["Si", 0.6667, 0.5, 0.1089], ["Si", 0.8333, 0.8333, 0.1089], ["Si", 0.6667, 1.0, 0.1089], ["Si", 0.8333, 0.3333, 0.1089], ["Si", 0.0, 0.6667, 0.1089], ["Si", 0.0, 0.1667, 0.1089], ["C", 0.1667, 0.6667, 0.1226], ["C", 0.3333, 0.0, 0.1226], ["C", 0.1667, 0.1667, 0.1226], ["C", 0.3333, 0.5, 0.1226], ["C", 0.5, 0.8333, 0.1226], ["C", 0.5, 0.3333, 0.1226], ["C", 0.6667, 0.6667, 0.1226], ["C", 0.8333, 0.0, 0.1226], ["C", 0.6667, 0.1667, 0.1226], ["C", 0.8333, 0.5, 0.1226], ["C", 0.0, 0.8333, 0.1226], ["C", 0.0, 0.3333, 0.1226], ["Si", 0.1667, 0.6667, 0.1634], ["Si", 0.3333, 0.0, 0.1634], ["Si", 0.1667, 0.1667, 0.1634], ["Si", 0.3333, 0.5, 0.1634], ["Si", 0.5, 0.8333, 0.1634], ["Si", 0.5, 0.3333, 0.1634], ["Si", 0.6667, 0.6667, 0.1634], ["Si", 0.8333, 0.0, 0.1634], ["Si", 0.6667, 0.1667, 0.1634], ["Si", 0.8333, 0.5, 0.1634], ["Si", 0.0, 0.8333, 0.1634], ["Si", 0.0, 0.3333, 0.1634], ["C", 1.0, 0.5, 0.1769], ["C", 0.1667, 0.8333, 0.1769], ["C", 0.0, 0.0, 0.1769], ["C", 0.1667, 0.3333, 0.1769], ["C", 0.3333, 0.6667, 0.1769], ["C", 0.3333, 0.1667, 0.1769], ["C", 0.5, 0.5, 0.1769], ["C", 0.6667, 0.8333, 0.1769], ["C", 0.5, 1.0, 0.1769], ["C", 0.6667, 0.3333, 0.1769], ["C", 0.8333, 0.6667, 0.1769], ["C", 0.8333, 0.1667, 0.1769], ["Si", 1.0, 0.5, 0.2178], ["Si", 0.1667, 0.8333, 0.2178], ["Si", 0.0, 0.0, 0.2178], ["Si", 0.1667, 0.3333, 0.2178], ["Si", 0.3333, 0.6667, 0.2178], ["Si", 0.3333, 0.1667, 0.2178], ["Si", 0.5, 0.5, 0.2178], ["Si", 0.6667, 0.8333, 0.2178], ["Si", 0.5, 1.0, 0.2178], ["Si", 0.6667, 0.3333, 0.2178], ["Si", 0.8333, 0.6667, 0.2178], ["Si", 0.8333, 0.1667, 0.2178], ["C", 0.1667, 0.6667, 0.2315], ["C", 0.3333, 0.0, 0.2315], ["C", 0.1667, 0.1667, 0.2315], ["C", 0.3333, 0.5, 0.2315], ["C", 0.5, 0.8333, 0.2315], ["C", 0.5, 0.3333, 0.2315], ["C", 0.6667, 0.6667, 0.2315], ["C", 0.8333, 0.0, 0.2315], ["C", 0.6667, 0.1667, 0.2315], ["C", 0.8333, 0.5, 0.2315], ["C", 0.0, 0.8333, 0.2315], ["C", 0.0, 0.3333, 0.2315], ["H", 0.1667, 0.6667, 0.2546], ["H", 0.3333, 0.0, 0.2546], ["H", 0.1667, 0.1667, 0.2546], ["H", 0.3333, 0.5, 0.2546], ["H", 0.5, 0.8333, 0.2546], ["H", 0.5, 0.3333, 0.2546], ["H", 0.6667, 0.6667, 0.2546], ["H", 0.8333, 0.0, 0.2546], ["H", 0.6667, 0.1667, 0.2546], ["H", 0.8333, 0.5, 0.2546], ["H", 0.0, 0.8333, 0.2546], ["H", 0.0, 0.3333, 0.2546], ["Si", 0.4666, 0.6483, 0.8393], ["O", 0.8231, 0.6556, 0.6294], ["O", 0.4122, 0.52, 0.8162], ["O", 0.1911, 0.8464, 0.6273], ["O", 0.337, 0.6623, 0.8538], ["Si", 0.0376, 0.4412, 0.7711], ["Si", 0.9556, 0.2065, 0.8488], ["O", 0.9775, 0.5096, 0.964], ["O", 0.8136, 0.9964, 0.917], ["O", 0.8043, 0.3966, 0.8268], ["O", 0.7175, 0.6238, 0.9114], ["O", 0.4924, 0.4041, 0.7659], ["Zr", 0.3978, 0.7552, 0.8917], ["O", 0.3755, 0.0844, 0.919], ["O", 0.427, 0.1294, 0.7682], ["O", 0.2151, 0.8674, 0.7551], ["Zr", 0.3962, 0.5187, 0.7738], ["O", 0.1357, 0.2652, 0.7208], ["O", 0.7818, 0.1197, 0.8539], ["O", 0.9083, 0.2724, 0.7679], ["O", 0.3574, 0.4742, 0.6916], ["O", 0.7142, 0.7236, 0.6894], ["O", 0.6694, 0.34, 0.6267], ["O", 0.3372, 0.6616, 0.9657], ["O", 0.023, 0.8248, 0.8847], ["Si", 0.3367, 0.8556, 0.6407], ["O", 0.2655, 0.708, 0.714], ["O", 0.7417, 0.1933, 0.9083], ["O", 0.1699, 0.3253, 0.9657], ["O", 0.0872, 0.3756, 0.6722], ["O", 0.826, 0.3299, 0.6766], ["Si", 0.3448, 0.028, 0.9522], ["Zr", 0.1005, 0.0053, 0.8618], ["Si", 0.9182, 0.2653, 0.6635], ["O", 0.465, 0.9698, 0.7284], ["Si", 0.0956, 0.1229, 0.7997], ["O", 0.8822, 0.1178, 0.6819], ["Zr", 0.8218, 0.5086, 0.9398], ["O", 0.2112, 0.743, 0.8982], ["O", 0.9974, 0.5353, 0.7492], ["Si", 0.3555, 0.2101, 0.9023], ["O", 0.4854, 0.9901, 0.6271], ["Si", 0.8582, 0.1032, 0.7658], ["O", 0.9323, 0.5513, 0.9036], ["O", 0.3373, 0.1619, 0.9674], ["Si", 0.8455, 0.154, 0.9279], ["O", 0.8251, 0.6693, 0.9647], ["O", 0.5245, 0.2922, 0.8155], ["Si", 0.9767, 0.482, 0.8343], ["Si", 0.1972, 0.3402, 0.6896], ["Si", 0.0501, 0.6861, 0.8849], ["O", 0.478, 0.008, 0.9647], ["Si", 0.6469, 0.3455, 0.8404], ["O", 0.8225, 0.1616, 0.9626], ["Si", 0.571, 0.8607, 0.7905], ["O", 0.8166, 0.0359, 0.7335], ["O", 0.7298, 0.0043, 0.7875], ["O", 0.3388, 0.8907, 0.6745], ["O", 0.6018, 0.2148, 0.8633], ["O", 0.1801, 0.3144, 0.6258], ["Si", 0.41, 0.8516, 0.7021], ["O", 0.5367, 0.9548, 0.8824], ["Si", 0.6042, 0.5307, 0.8853], ["O", 0.4504, 0.9091, 0.7853], ["Si", 0.4159, 0.5983, 0.9451], ["O", 0.9818, 0.4985, 0.6285], ["Zr", 0.7358, 0.9167, 0.668], ["O", 0.6588, 0.8269, 0.968], ["O", 0.5233, 0.7221, 0.9227], ["O", 0.2206, 0.2151, 0.9177], ["O", 0.858, 0.1841, 0.6312], ["O", 0.9695, 0.8416, 0.726], ["Zr", 0.8119, 0.4831, 0.6547], ["O", 0.5331, 0.7282, 0.7682], ["O", 0.0099, 0.2782, 0.9201], ["O", 0.1979, 0.8778, 0.9634], ["O", 0.9572, 0.9635, 0.9633], ["O", 0.0153, 0.1987, 0.8164], ["O", 0.5409, 0.6262, 0.8691], ["O", 0.4893, 0.3764, 0.901], ["O", 0.3026, 0.1427, 0.8703], ["O", 0.6692, 0.4862, 0.8582], ["O", 0.0301, 0.0301, 0.6273], ["Zr", 0.7788, 0.8214, 0.9375], ["O", 0.494, 0.5099, 0.6276], ["Si", 0.3885, 0.9674, 0.7594], ["O", 0.4871, 0.5205, 0.9643], ["O", 0.0185, 0.1288, 0.8693], ["Si", 0.8862, 0.7719, 0.695], ["O", 0.3185, 0.1655, 0.6265], ["O", 0.2898, 0.4895, 0.922], ["O", 0.6746, 0.8419, 0.6291], ["O", 0.266, 0.2294, 0.7928], ["O", 0.0335, 0.633, 0.8512], ["Si", 0.6656, 0.1184, 0.877], ["Si", 0.4327, 0.2614, 0.7858], ["O", 0.0516, 0.508, 0.8031], ["Zr", 0.538, 0.5475, 0.6688], ["O", 0.6689, 0.3468, 0.9636], ["Si", 0.1694, 0.3224, 0.9308], ["O", 0.1959, 0.4637, 0.7643], ["O", 0.5722, 0.8018, 0.823], ["O", 0.9414, 0.6589, 0.6888], ["O", 0.0035, 0.0795, 0.769], ["O", 0.9406, 0.9264, 0.6788], ["O", 0.3368, 0.7072, 0.6293], ["O", 0.6301, 0.4452, 0.6778], ["Si", 0.1791, 0.1712, 0.6388], ["O", 0.19, 0.1951, 0.6736], ["Zr", 0.0905, 0.7121, 0.7274], ["Zr", 0.9945, 0.0588, 0.7164], ["O", 0.547, 0.8457, 0.688], ["O", 0.0123, 0.3767, 0.8541], ["O", 0.0778, 0.9898, 0.8192]]}, "structure_after_r2scan": {"lattice_angstrom": [[9.228, 5.328, 0.0], [-9.228, 5.328, 0.0], [0.0, 0.0, 46.237]], "sites_fractional": [["Si", 0.9986, 0.5003, 0.5935], ["Si", 0.1688, 0.8343, 0.5923], ["Si", 0.0034, 0.0018, 0.5916], ["Si", 0.17, 0.3328, 0.5912], ["Si", 0.334, 0.6709, 0.5933], ["Si", 0.3353, 0.1663, 0.5908], ["Si", 0.5005, 0.5009, 0.5929], ["Si", 0.6691, 0.8335, 0.5928], ["Si", 0.5026, 0.0012, 0.5917], ["Si", 0.6672, 0.3331, 0.5918], ["Si", 0.8309, 0.6621, 0.5948], ["Si", 0.8404, 0.1716, 0.5945], ["C", 0.1664, 0.6666, 0.5793], ["C", 0.3356, 0.0006, 0.5782], ["C", 0.1686, 0.1664, 0.5771], ["C", 0.3344, 0.5034, 0.5799], ["C", 0.5029, 0.8338, 0.5791], ["C", 0.5004, 0.3343, 0.5789], ["C", 0.668, 0.6671, 0.5797], ["C", 0.8355, 0.0022, 0.5801], ["C", 0.671, 0.1665, 0.5798], ["C", 0.8337, 0.5004, 0.5786], ["C", 0.9995, 0.8318, 0.5806], ["C", 0.0032, 0.3352, 0.5797], ["Si", 0.1662, 0.6662, 0.5385], ["Si", 0.3336, 0.0001, 0.5378], ["Si", 0.1669, 0.1664, 0.5374], ["Si", 0.3334, 0.5011, 0.5385], ["Si", 0.5005, 0.833, 0.5383], ["Si", 0.5001, 0.3338, 0.5382], ["Si", 0.667, 0.6665, 0.5387], ["Si", 0.8335, 0.0007, 0.5386], ["Si", 0.6679, 0.1664, 0.5386], ["Si", 0.8335, 0.5005, 0.5384], ["Si", 0.9995, 0.8323, 0.5388], ["Si", 0.0001, 0.3335, 0.5386], ["C", 0.1667, 0.5, 0.5247], ["C", 0.3333, 0.8333, 0.5247], ["C", 0.1667, 1.0, 0.5247], ["C", 0.3333, 0.3333, 0.5247], ["C", 0.5, 0.6667, 0.5247], ["C", 0.5, 0.1667, 0.5247], ["C", 0.6667, 0.5, 0.5247], ["C", 0.8333, 0.8333, 0.5247], ["C", 0.6667, 1.0, 0.5247], ["C", 0.8333, 0.3333, 0.5247], ["C", 0.0, 0.6667, 0.5247], ["C", 0.0, 0.1667, 0.5247], ["Si", 0.1667, 0.5, 0.4838], ["Si", 0.3333, 0.8333, 0.4838], ["Si", 0.1667, 1.0, 0.4838], ["Si", 0.3333, 0.3333, 0.4838], ["Si", 0.5, 0.6667, 0.4838], ["Si", 0.5, 0.1667, 0.4838], ["Si", 0.6667, 0.5, 0.4838], ["Si", 0.8333, 0.8333, 0.4838], ["Si", 0.6667, 1.0, 0.4838], ["Si", 0.8333, 0.3333, 0.4838], ["Si", 0.0, 0.6667, 0.4838], ["Si", 0.0, 0.1667, 0.4838], ["C", 0.1667, 0.6667, 0.4701], ["C", 0.3333, 0.0, 0.4701], ["C", 0.1667, 0.1667, 0.4701], ["C", 0.3333, 0.5, 0.4701], ["C", 0.5, 0.8333, 0.4701], ["C", 0.5, 0.3333, 0.4701], ["C", 0.6667, 0.6667, 0.4701], ["C", 0.8333, 0.0, 0.4701], ["C", 0.6667, 0.1667, 0.4701], ["C", 0.8333, 0.5, 0.4701], ["C", 0.0, 0.8333, 0.4701], ["C", 0.0, 0.3333, 0.4701], ["Si", 0.1667, 0.6667, 0.4293], ["Si", 0.3333, 0.0, 0.4293], ["Si", 0.1667, 0.1667, 0.4293], ["Si", 0.3333, 0.5, 0.4293], ["Si", 0.5, 0.8333, 0.4293], ["Si", 0.5, 0.3333, 0.4293], ["Si", 0.6667, 0.6667, 0.4293], ["Si", 0.8333, 0.0, 0.4293], ["Si", 0.6667, 0.1667, 0.4293], ["Si", 0.8333, 0.5, 0.4293], ["Si", 0.0, 0.8333, 0.4293], ["Si", 0.0, 0.3333, 0.4293], ["C", 1.0, 0.5, 0.4158], ["C", 0.1667, 0.8333, 0.4158], ["C", 0.0, 0.0, 0.4158], ["C", 0.1667, 0.3333, 0.4158], ["C", 0.3333, 0.6667, 0.4158], ["C", 0.3333, 0.1667, 0.4158], ["C", 0.5, 0.5, 0.4158], ["C", 0.6667, 0.8333, 0.4158], ["C", 0.5, 1.0, 0.4158], ["C", 0.6667, 0.3333, 0.4158], ["C", 0.8333, 0.6667, 0.4158], ["C", 0.8333, 0.1667, 0.4158], ["Si", 1.0, 0.5, 0.3749], ["Si", 0.1667, 0.8333, 0.3749], ["Si", 0.0, 0.0, 0.3749], ["Si", 0.1667, 0.3333, 0.3749], ["Si", 0.3333, 0.6667, 0.3749], ["Si", 0.3333, 0.1667, 0.3749], ["Si", 0.5, 0.5, 0.3749], ["Si", 0.6667, 0.8333, 0.3749], ["Si", 0.5, 1.0, 0.3749], ["Si", 0.6667, 0.3333, 0.3749], ["Si", 0.8333, 0.6667, 0.3749], ["Si", 0.8333, 0.1667, 0.3749], ["C", 0.1667, 0.6667, 0.3612], ["C", 0.3333, 0.0, 0.3612], ["C", 0.1667, 0.1667, 0.3612], ["C", 0.3333, 0.5, 0.3612], ["C", 0.5, 0.8333, 0.3612], ["C", 0.5, 0.3333, 0.3612], ["C", 0.6667, 0.6667, 0.3612], ["C", 0.8333, 0.0, 0.3612], ["C", 0.6667, 0.1667, 0.3612], ["C", 0.8333, 0.5, 0.3612], ["C", 0.0, 0.8333, 0.3612], ["C", 0.0, 0.3333, 0.3612], ["H", 0.1667, 0.6667, 0.3381], ["H", 0.3333, 0.0, 0.3381], ["H", 0.1667, 0.1667, 0.3381], ["H", 0.3333, 0.5, 0.3381], ["H", 0.5, 0.8333, 0.3381], ["H", 0.5, 0.3333, 0.3381], ["H", 0.6667, 0.6667, 0.3381], ["H", 0.8333, 0.0, 0.3381], ["H", 0.6667, 0.1667, 0.3381], ["H", 0.8333, 0.5, 0.3381], ["H", 0.0, 0.8333, 0.3381], ["H", 0.0, 0.3333, 0.3381], ["Si", 0.9969, 0.5014, 0.9991], ["Si", 0.1698, 0.8385, 0.9993], ["Si", 0.9914, 0.9917, 0.9981], ["Si", 0.1648, 0.3298, 0.0004], ["Si", 0.3326, 0.6654, 0.0008], ["Si", 0.3316, 0.1667, 0.0021], ["Si", 0.4973, 0.5014, 0.0006], ["Si", 0.6649, 0.8335, 0.0025], ["Si", 0.4974, 0.0003, 0.0006], ["Si", 0.6647, 0.3332, 0.9992], ["Si", 0.8321, 0.666, 0.0011], ["Si", 0.8309, 0.1645, 0.9982], ["C", 0.1661, 0.6682, 0.0122], ["C", 0.333, 0.0006, 0.0152], ["C", 0.1609, 0.1616, 0.013], ["C", 0.3302, 0.4979, 0.0142], ["C", 0.4974, 0.8337, 0.014], ["C", 0.4994, 0.3354, 0.0133], ["C", 0.6654, 0.6656, 0.0144], ["C", 0.8324, 0.0014, 0.0137], ["C", 0.6662, 0.1667, 0.0125], ["C", 0.8308, 0.499, 0.0138], ["C", 0.0003, 0.8319, 0.0131], ["C", 0.9979, 0.333, 0.012], ["Si", 0.1663, 0.6671, 0.0539], ["Si", 0.333, 0.9996, 0.0551], ["Si", 0.1647, 0.1649, 0.0542], ["Si", 0.3327, 0.4994, 0.0547], ["Si", 0.4993, 0.8337, 0.0547], ["Si", 0.5004, 0.3341, 0.0544], ["Si", 0.6665, 0.6659, 0.0549], ["Si", 0.8338, 0.001, 0.0543], ["Si", 0.6668, 0.1667, 0.0539], ["Si", 0.8327, 0.4997, 0.0544], ["Si", 0.0005, 0.8333, 0.0542], ["Si", 0.9992, 0.333, 0.0537], ["C", 0.1667, 0.5, 0.068], ["C", 0.3333, 0.8333, 0.068], ["C", 0.1667, 1.0, 0.068], ["C", 0.3333, 0.3333, 0.068], ["C", 0.5, 0.6667, 0.068], ["C", 0.5, 0.1667, 0.068], ["C", 0.6667, 0.5, 0.068], ["C", 0.8333, 0.8333, 0.068], ["C", 0.6667, 1.0, 0.068], ["C", 0.8333, 0.3333, 0.068], ["C", 0.0, 0.6667, 0.068], ["C", 0.0, 0.1667, 0.068], ["Si", 0.1667, 0.5, 0.1089], ["Si", 0.3333, 0.8333, 0.1089], ["Si", 0.1667, 1.0, 0.1089], ["Si", 0.3333, 0.3333, 0.1089], ["Si", 0.5, 0.6667, 0.1089], ["Si", 0.5, 0.1667, 0.1089], ["Si", 0.6667, 0.5, 0.1089], ["Si", 0.8333, 0.8333, 0.1089], ["Si", 0.6667, 1.0, 0.1089], ["Si", 0.8333, 0.3333, 0.1089], ["Si", 0.0, 0.6667, 0.1089], ["Si", 0.0, 0.1667, 0.1089], ["C", 0.1667, 0.6667, 0.1226], ["C", 0.3333, 0.0, 0.1226], ["C", 0.1667, 0.1667, 0.1226], ["C", 0.3333, 0.5, 0.1226], ["C", 0.5, 0.8333, 0.1226], ["C", 0.5, 0.3333, 0.1226], ["C", 0.6667, 0.6667, 0.1226], ["C", 0.8333, 0.0, 0.1226], ["C", 0.6667, 0.1667, 0.1226], ["C", 0.8333, 0.5, 0.1226], ["C", 0.0, 0.8333, 0.1226], ["C", 0.0, 0.3333, 0.1226], ["Si", 0.1667, 0.6667, 0.1634], ["Si", 0.3333, 0.0, 0.1634], ["Si", 0.1667, 0.1667, 0.1634], ["Si", 0.3333, 0.5, 0.1634], ["Si", 0.5, 0.8333, 0.1634], ["Si", 0.5, 0.3333, 0.1634], ["Si", 0.6667, 0.6667, 0.1634], ["Si", 0.8333, 0.0, 0.1634], ["Si", 0.6667, 0.1667, 0.1634], ["Si", 0.8333, 0.5, 0.1634], ["Si", 0.0, 0.8333, 0.1634], ["Si", 0.0, 0.3333, 0.1634], ["C", 1.0, 0.5, 0.1769], ["C", 0.1667, 0.8333, 0.1769], ["C", 0.0, 0.0, 0.1769], ["C", 0.1667, 0.3333, 0.1769], ["C", 0.3333, 0.6667, 0.1769], ["C", 0.3333, 0.1667, 0.1769], ["C", 0.5, 0.5, 0.1769], ["C", 0.6667, 0.8333, 0.1769], ["C", 0.5, 1.0, 0.1769], ["C", 0.6667, 0.3333, 0.1769], ["C", 0.8333, 0.6667, 0.1769], ["C", 0.8333, 0.1667, 0.1769], ["Si", 1.0, 0.5, 0.2178], ["Si", 0.1667, 0.8333, 0.2178], ["Si", 0.0, 0.0, 0.2178], ["Si", 0.1667, 0.3333, 0.2178], ["Si", 0.3333, 0.6667, 0.2178], ["Si", 0.3333, 0.1667, 0.2178], ["Si", 0.5, 0.5, 0.2178], ["Si", 0.6667, 0.8333, 0.2178], ["Si", 0.5, 1.0, 0.2178], ["Si", 0.6667, 0.3333, 0.2178], ["Si", 0.8333, 0.6667, 0.2178], ["Si", 0.8333, 0.1667, 0.2178], ["C", 0.1667, 0.6667, 0.2315], ["C", 0.3333, 0.0, 0.2315], ["C", 0.1667, 0.1667, 0.2315], ["C", 0.3333, 0.5, 0.2315], ["C", 0.5, 0.8333, 0.2315], ["C", 0.5, 0.3333, 0.2315], ["C", 0.6667, 0.6667, 0.2315], ["C", 0.8333, 0.0, 0.2315], ["C", 0.6667, 0.1667, 0.2315], ["C", 0.8333, 0.5, 0.2315], ["C", 0.0, 0.8333, 0.2315], ["C", 0.0, 0.3333, 0.2315], ["H", 0.1667, 0.6667, 0.2546], ["H", 0.3333, 0.0, 0.2546], ["H", 0.1667, 0.1667, 0.2546], ["H", 0.3333, 0.5, 0.2546], ["H", 0.5, 0.8333, 0.2546], ["H", 0.5, 0.3333, 0.2546], ["H", 0.6667, 0.6667, 0.2546], ["H", 0.8333, 0.0, 0.2546], ["H", 0.6667, 0.1667, 0.2546], ["H", 0.8333, 0.5, 0.2546], ["H", 0.0, 0.8333, 0.2546], ["H", 0.0, 0.3333, 0.2546], ["Si", 0.4739, 0.6229, 0.8383], ["O", 0.8195, 0.6451, 0.63], ["O", 0.4232, 0.4928, 0.8158], ["O", 0.1926, 0.8418, 0.6277], ["O", 0.3437, 0.6397, 0.8517], ["Si", 0.0438, 0.4111, 0.7709], ["Si", 0.9578, 0.1719, 0.8489], ["O", 0.9815, 0.5088, 0.9641], ["O", 0.8199, 0.9877, 0.9174], ["O", 0.8113, 0.3695, 0.8288], ["O", 0.7262, 0.6115, 0.9106], ["O", 0.4987, 0.3706, 0.7642], ["Zr", 0.4019, 0.726, 0.8904], ["O", 0.3684, 0.0686, 0.9189], ["O", 0.4264, 0.093, 0.7689], ["O", 0.2199, 0.8302, 0.7553], ["Zr", 0.4039, 0.4857, 0.7733], ["O", 0.1394, 0.2504, 0.7212], ["O", 0.7842, 0.0934, 0.8539], ["O", 0.9171, 0.2413, 0.7676], ["O", 0.3588, 0.4592, 0.6918], ["O", 0.7241, 0.7078, 0.69], ["O", 0.6657, 0.3288, 0.6263], ["O", 0.3427, 0.658, 0.9654], ["O", 0.035, 0.7982, 0.8838], ["Si", 0.3382, 0.8485, 0.6405], ["O", 0.2674, 0.6794, 0.712], ["O", 0.7415, 0.1743, 0.9075], ["O", 0.1732, 0.3229, 0.9654], ["O", 0.0835, 0.3629, 0.6736], ["O", 0.8209, 0.311, 0.6762], ["Si", 0.3437, 0.0198, 0.9526], ["Zr", 0.1111, 0.9782, 0.861], ["Si", 0.9161, 0.2494, 0.6633], ["O", 0.4689, 0.9383, 0.7282], ["Si", 0.1055, 0.0963, 0.7994], ["O", 0.8856, 0.1001, 0.6805], ["Zr", 0.8238, 0.5013, 0.94], ["O", 0.2153, 0.7102, 0.8984], ["O", 0.0044, 0.5039, 0.7485], ["Si", 0.3563, 0.199, 0.9024], ["O", 0.4844, 0.9853, 0.6271], ["Si", 0.8705, 0.0733, 0.7643], ["O", 0.9315, 0.5248, 0.9036], ["O", 0.3388, 0.1563, 0.9671], ["Si", 0.8493, 0.1447, 0.928], ["O", 0.8268, 0.6641, 0.9647], ["O", 0.5374, 0.2697, 0.8142], ["Si", 0.9842, 0.4501, 0.8347], ["Si", 0.1968, 0.3294, 0.6901], ["Si", 0.0553, 0.6556, 0.8849], ["O", 0.4784, 0.0032, 0.965], ["Si", 0.652, 0.3207, 0.8406], ["O", 0.8256, 0.1582, 0.9624], ["Si", 0.581, 0.8296, 0.7894], ["O", 0.8331, 0.0085, 0.7318], ["O", 0.74, 0.9704, 0.7852], ["O", 0.3444, 0.8756, 0.6749], ["O", 0.6003, 0.1866, 0.8628], ["O", 0.1783, 0.3093, 0.6263], ["Si", 0.4131, 0.8249, 0.701], ["O", 0.5382, 0.9289, 0.8819], ["Si", 0.6114, 0.5123, 0.8854], ["O", 0.4599, 0.8777, 0.7847], ["Si", 0.4214, 0.5928, 0.9455], ["O", 0.9826, 0.493, 0.6283], ["Zr", 0.7437, 0.8972, 0.6678], ["O", 0.6601, 0.8236, 0.9678], ["O", 0.5334, 0.7094, 0.9225], ["O", 0.2255, 0.2125, 0.9173], ["O", 0.8603, 0.1797, 0.6304], ["O", 0.9855, 0.8252, 0.7247], ["Zr", 0.8099, 0.4663, 0.6538], ["O", 0.5408, 0.6948, 0.7676], ["O", 0.013, 0.27, 0.9196], ["O", 0.197, 0.8712, 0.9637], ["O", 0.9591, 0.9596, 0.9636], ["O", 0.0194, 0.1644, 0.8166], ["O", 0.5437, 0.6042, 0.8692], ["O", 0.4974, 0.3613, 0.9021], ["O", 0.3065, 0.1346, 0.8702], ["O", 0.669, 0.4612, 0.858], ["O", 0.026, 0.0248, 0.6272], ["Zr", 0.7822, 0.8133, 0.9383], ["O", 0.4938, 0.5032, 0.628], ["Si", 0.3926, 0.933, 0.7594], ["O", 0.4895, 0.5135, 0.9647], ["O", 0.0143, 0.0874, 0.8693], ["Si", 0.8958, 0.7534, 0.6944], ["O", 0.3159, 0.1601, 0.6265], ["O", 0.2956, 0.4855, 0.9217], ["O", 0.6778, 0.8363, 0.6288], ["O", 0.2763, 0.2075, 0.793], ["O", 0.0441, 0.6017, 0.8515], ["Si", 0.6668, 0.093, 0.8768], ["Si", 0.4403, 0.2317, 0.7853], ["O", 0.0527, 0.4754, 0.803], ["Zr", 0.5409, 0.5364, 0.6689], ["O", 0.6711, 0.3427, 0.9637], ["Si", 0.1731, 0.3182, 0.9307], ["O", 0.2041, 0.4367, 0.7653], ["O", 0.584, 0.7745, 0.8221], ["O", 0.9439, 0.6349, 0.6885], ["O", 0.017, 0.054, 0.7686], ["O", 0.9509, 0.9064, 0.6773], ["O", 0.337, 0.701, 0.629], ["O", 0.6275, 0.429, 0.6776], ["Si", 0.1757, 0.1642, 0.6384], ["O", 0.183, 0.1807, 0.6737], ["Zr", 0.0939, 0.6812, 0.7266], ["Zr", 0.0141, 0.0424, 0.7139], ["O", 0.5471, 0.8141, 0.6869], ["O", 0.0215, 0.3439, 0.8538], ["O", 0.0936, 0.9637, 0.8183]]}, "definitions": "The barrier for holes is the channel's valence edge less the insulator's, and that for electrons is the insulator's conduction edge less the channel's. By our own rule, the glass's valence edge passes over one filled level for every 20 anions, which in oxides usually puts it 0.2 to 0.7 eV under the highest, and with nitrogen can put it further. Its conduction edge passes over up to as many empty levels that are spread over fewer than ten atoms.", "run_times": ["r²SCAN and HSE06 on the channel's crystal (8 atoms): 8 s on 16 vCPUs (Intel Xeon).", "melt, quench and vibrations of the glass with PET-MAD, 6 runs (111 atoms): 1,100 to 2,789 s each on 4 vCPUs (AMD EPYC, Intel Xeon).", "r²SCAN relaxation of the glass in the DFT code, 6 runs (111 atoms): 137 to 367 s each on 16 vCPUs (AMD EPYC, Intel Xeon).", "levels of the glass in the DFT code, once with HSE06 and twice with dielectric-dependent PBE0, 6 runs (111 atoms): 236 to 490 s each on 16 vCPUs (AMD EPYC, Intel Xeon).", "melt and quench of the insulator on the channel with PET-MAD, 10 runs (282 atoms): 1,177 to 1,919 s each on 16 vCPUs (AMD EPYC).", "r²SCAN relaxation of the stack in the DFT code, 10 runs (378 atoms): 155 to 318 s each on 16 vCPUs (AMD EPYC, Intel Xeon)."]}